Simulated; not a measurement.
{"formula": "C6H5N2NaO6", "space_group": "C2", "property": "Bader charges", "method": {"name": "r²SCAN+rVV10, with Bader's analysis of the density", "program": "our DFT code", "known_error": "In our tests on over 100 crystals, our DFT code's and VASP's mean charges of an element differed by 0.01 e in the median, and by about 0.3 e at most, in perchlorates, where our DFT code's match a calculation with all the electrons."}, "notes": ["Sites are numbered by element in the order of the structure's list, and are given only where an element's atoms differ by 0.05 e or more.", "A Bader charge is not an oxidation state: in a salt it's usually smaller, and in an alloy it also counts how the atoms share the space.", "Our own script averages the atoms' charges, and gives any maximum of the density on a bond between two like atoms of a non-metal or metalloid to those atoms.", "The remaining notes are on the crystal's structure and ground state.", "The gap in r²SCAN+rVV10 is typically 20 to 30% too narrow, by our tests."], "structure": {"cell": {"a": 19.81, "b": 11.339, "c": 3.466, "beta": 94.36}, "sites": [["Na", "2a", 0, -0.0006, 0], ["Na", "2a", 0, 0.4106, 0], ["C", "4c", 0.137, 0.011, 0.6155], ["C", "4c", 0.1598, 0.8918, 0.5487], ["C", "4c", 0.1883, 0.087, 0.7947], ["C", "4c", 0.2265, 0.8572, 0.6204], ["C", "4c", 0.2264, 0.4386, 0.2339], ["C", "4c", 0.2458, 0.5533, 0.1346], ["O", "2b", 0, 0.2633, 0.5], ["O", "2b", 0, 0.554, 0.5], ["O", "4c", 0.0604, 0.8281, 0.2259], ["O", "4c", 0.0769, 0.0466, 0.5423], ["O", "4c", 0.1174, 0.4711, 0.9909], ["O", "4c", 0.1251, 0.6988, 0.5263], ["O", "4c", 0.1395, 0.3082, 0.3037], ["N", "4c", 0.1123, 0.8015, 0.4244], ["N", "4c", 0.1572, 0.404, 0.1733], ["H", "4c", 0.0391, 0.6057, 0.5028], ["H", "4c", 0.0388, 0.2107, 0.5058], ["H", "4c", 0.1717, 0.1743, 0.8698], ["H", "4c", 0.2076, 0.6124, 0.0043], ["H", "4c", 0.2415, 0.7676, 0.5604]], "relaxed_in": "r²SCAN+rVV10", "starting_structure": "a measured one from the Crystallography Open Database"}, "values": {"mean_charges_e": {"Na": 0.9, "C": 0.24, "O": -0.76, "N": 0.3, "H": 0.32}, "charges_of_unlike_sites_e": {"C1": 0.92, "C2": 0.26, "C3": -0.03, "C4": 0.02, "C5": 0.3, "C6": -0.02, "O1": -1.25, "O2": -1.24, "O3": -0.51, "O4": -1.27, "O5": -0.51, "O6": -0.51, "O7": -0.53, "H1": 0.62, "H2": 0.62, "H3": 0.11, "H4": 0.13, "H5": 0.13}, "mean_basin_volumes_Å3": {"Na": 8.5, "C": 9.0, "O": 16.2, "N": 7.0, "H": 4.0}}, "ground_state": {"method": "r²SCAN+rVV10", "program": "our DFT code", "energy_above_hull_meV_per_atom": 485, "magnetic_order": "none"}, "run_times": {"this_property": ["Our DFT code, r²SCAN+rVV10 single point with Bader charges (40 atoms, 112 k-points): 42 s on 16 vCPUs (AMD EPYC)."]}}